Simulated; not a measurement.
{"formula": "ScMg3Au2", "space_group": "Pmc2_1", "property": "surface energy and work function", "of": {"face": "(0 1 1)", "terminations": ["half a plane of Mg, with Mg at 0.96 Å, Au at 1.12 Å and Mg at 1.59 Å beneath it as cut", "half a plane of Mg, with Au at 0.21 Å and Mg at 0.53 Å beneath it as cut"]}, "method": {"name": "r²SCAN on a slab", "program": "dft", "known_error": "In our r²SCAN tests, work functions were 0.2 eV too low on average and up to 0.7 (37 faces of 16 crystals), and five elements' mean surface energies within 21% of measurement; compounds' are untested."}, "notes": ["The surface stress is rough: in our test on one face of a metal, it went from 0.8 to 1.9 N/m with the mesh and the thickness.", "The cut leaves half of one plane on each side, and a face that ends in a whole plane can have very different values.", "The cut breaks 17.4 Mg–Au (2.70 to 3.12 Å), 17.4 Mg–Mg (3.07 to 3.52 Å), 6.5 Sc–Mg (3.21 to 3.33 Å), 4.3 Sc–Au (3.05 Å) and 2.2 Sc–Sc (3.48 Å) bonds per nm², for the two new faces together.", "The slab's two sides differ, so its energy and stress are their means, and any pair of numbers is in the order of the terminations.", "The slab is bare and stoichiometric. A learned potential (PET-OMat) chose its cut and starting positions, from which r²SCAN relaxed it, with its middle held. A reconstruction may have been missed, and no other thickness was tried.", "The values leave out spin–orbit coupling."], "values": {"mean_surface_energy_J_per_m2": 1.07, "work_function_eV": [3.55, 3.47], "mean_tensile_surface_stress_averaged_over_directions_N_per_m": 1.0, "outer_atoms_move_out_from_slab_middle_A": [{"Mg": -0.03}, {"Mg": 0.07}]}, "structure": {"cell": {"a": 4.343, "b": 8.328, "c": 6.561}, "sites": [["Sc", "2a", 0, 0.0701, 0], ["Mg", "2a", 0, 0.3117, 0.3805], ["Mg", "2b", 0.5, 0.1985, 0.6796], ["Mg", "2b", 0.5, 0.4238, 0.0682], ["Au", "2a", 0, 0.3715, 0.7896], ["Au", "2b", 0.5, 0.1171, 0.277]], "relaxed_in": "r²SCAN", "starting_structure": "a calculated one from the Alexandria database", "slab": {"atoms": 48, "thickness_A": 10.3, "surface_cell": {"a": 4.34, "b": 21.2, "gamma": 90.0}}}, "ground_state": {"method": "r²SCAN", "program": "dft", "energy_above_hull_meV_per_atom": 8, "magnetic_order": "none"}, "notes_on_the_results": {"notes": ["Another cut of this face gives 1.07 J/m², as the mean of its two sides."]}, "run_times": {"this_property": ["The learned potential PET-OMat, first guess at the structure, which DFT may not use (12 atoms): 15 s on 4 vCPUs (Intel Xeon).", "The learned potential PET-OMat, screening and relaxations of candidate slabs, 3 runs (at most 112 atoms): from 60 s (1 face) to 4.4 min (13 faces) on 16 vCPUs (AMD EPYC), summing to 6.5 min.", "r²SCAN relaxation in a fixed cell, 5 runs (cell with vacuum): from 34 s (24 atoms, 54 k-points, 4 steps) to 2.0 min (48 atoms, 18 k-points, 5 steps) on 16 vCPUs, summing to 5.3 min.", "r²SCAN single point, 7 runs: from 14 s (12 atoms, 936 k-points) to 96 s (48 atoms, 39 k-points, cell with vacuum) on 16 vCPUs, summing to 4.3 min.", "r²SCAN single point (48 atoms, 49 k-points, cell with vacuum): 5 s on one H100 GPU.", "r²SCAN single point, 2 runs: 84 s (12 atoms, 1,014 k-points) and 2.0 min (24 atoms, 78 k-points, cell with vacuum) on 4 vCPUs (Intel Xeon 6975P-C).", "Together these used 4.5 vCPU-hours and 5 s of an H100.", "These runs were for 5 cuts of its faces together."]}}